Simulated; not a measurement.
{"what": "The passage of one Ca atom through monolayer 1T-TiS₂ with no defect.", "series": ["Metals through monolayer 1T-TiS₂ with no defect (the metal changes)", "Ca through openings in monolayer 1T-TiS₂ (the opening changes)", "Ca through sheets with no defect (the sheet changes)"], "method": "Plane-wave PAW DFT in our DFT code, with a smooth cutoff about 360 eV, Gaussian smearing of 0.05 eV, a dipole correction and a search for lower electronic states at each minimum and top. Structures, and every value that names no other method, are from r²SCAN+rVV10 on a shifted 2×2 k-mesh, at its own lattice constant. The values of HSE06+rVV10, rev-vdW-DF2, RPBE are single points at those structures, and not their own minima or saddles. HSE06's rVV10 has our DFT code's own fitted damping. RPBE has no dispersion. Each value under energies includes the change that r²SCAN+rVV10 gave on a shifted 4×4 k-mesh. The periodic cell is neutral, with one guest, and the sheet free-standing, with no substrate, metal film or field. Energies are static, with no zero-point or thermal terms, and with collinear spin and no spin–orbit coupling.", "search": "The learned potential PET-MAD-S 1.6 proposed the structures: it dropped the atom on up to ten spots of each face (or of one, where they're alike) and put it at 16 random places in the sheet, all within 2.3 Å of the cell's middle, and relaxed 7 ways through, of which 2 had their minima relaxed in DFT. The minima and tops given here were then relaxed in r²SCAN+rVV10, with every atom free and the cell fixed, the tops by a climbing elastic band. The atom was also dropped on any of the usual sites that those lacked in r²SCAN+rVV10 itself. The path is the lowest over all those hops, which may be joined through copies by symmetry. Hops that looked far lower than the highest weren't climbed. No path was tried on which the atom stays behind in place of one of the sheet's, so a lower route may exist. The landings and the path were chosen on the coarser k-mesh. In choosing the deepest minimum, one more within 0.15 eV of the lowest was also compared on the finer one.", "lab_check": "The barriers are unchecked, as we found no measured one for a metal's passage through a known opening. Against related measurements, mostly on supported sheets or bulk crystals, r²SCAN+rVV10 missed two of our marks. Taking a top under the free atom's energy plus 0.3 eV as passable, it gave 4 of 5 reported outcomes (3 of them inferred with DFT's help), but not the only one that was blocked, Au at bilayer silica. For K on graphene it gave a binding 46% (0.46 eV) stronger, and a height just over 7% lower, than those on graphite, against marks of 25% and 7%. It met our marks on 6 bond lengths in graphene's holes (1.2% off on average; 4 are EXAFS fits of N-doped carbon powders) and on adatoms' sites and magnetism (5 of 6 right, but not Co's site).", "known_errors": "The search can miss a lower path or minimum. A second one, with other random starts and twice the effort, moved 5 of 58 random cases' barriers by over 0.1 eV: one down by 0.4 eV (53%), and four up by 8 to 14%. Another learned potential led DFT to a barrier over 0.1 eV lower in 2 of 27 (by 4 to 5%), and to such a deeper minimum in 1 of 28 (by 7% of its binding). Cells about twice as large moved 10 barriers by 0.05 eV on average (1.5% of their mean, but 45% of the smallest), and their binding energies by up to 7%, though the cases that depend most on the k-mesh weren't among them. In 4 cases VASP, on the same structures, differed by up to 0.02 eV in the barrier (at most 8%) and up to 0.13 eV in the binding energy (29% of that one).", "definitions": "A minimum counts if the guest has pulled none of the sheet's atoms from its place, or else only where no other was found. A landing is the lowest such one that an atom dropped from that side relaxed into, which can lie within the sheet, or at which the proposed paths stopped at over 1.9 Å from the middle on that side, if the way from there has the same top. A barrier is the path's top over that landing, so it leaves out the energy to get away again afterwards. The binding energy is the free atom's and the empty sheet's, less that of the deepest minimum that counts, which needn't lie on the path. A height is over the sheet's middle plane, as that lies about the atom. The solid metal is fcc Ca.", "empty_sheet": {"cell": "Ti16S32", "unstrained_lattice_constant_A": 3.411, "faces_are_alike": true, "widest_straight_channel_radius_to_the_nuclei_A": 1.14, "cell_moment_muB": {"r²SCAN+rVV10": 0.0, "HSE06+rVV10": 0.0, "rev-vdW-DF2": 0.0, "RPBE": 0.0}, "work_function_of_the_upper_face_eV": 5.98}, "free_atom_moment_muB": {"r²SCAN+rVV10": 0.0, "HSE06+rVV10": 0.0, "rev-vdW-DF2": 0.0, "RPBE": 0.0}, "energies": {"barrier_from_above_eV": {"r²SCAN+rVV10": 4.52, "HSE06+rVV10": 4.22, "rev-vdW-DF2": 4.26, "RPBE": 3.94}, "binding_energy_eV": {"r²SCAN+rVV10": 5.01, "HSE06+rVV10": 4.36, "rev-vdW-DF2": 4.6, "RPBE": 4.12}, "top_over_the_free_atom_eV": {"r²SCAN+rVV10": -0.5, "HSE06+rVV10": -0.14, "rev-vdW-DF2": -0.34, "RPBE": -0.18}, "deepest_minimum_over_the_solid_metal_eV": {"r²SCAN+rVV10": -2.78}, "top_over_the_solid_metal_eV": {"r²SCAN+rVV10": 1.74}}, "agreement": {"barrier_from_above": "The 4 functionals span 0.58 eV (13% of r²SCAN+rVV10's value), and agree on the sign.", "binding_energy": "The 4 functionals span 0.89 eV (18% of r²SCAN+rVV10's value), and agree on the sign.", "top_over_the_free_atom": "The 4 functionals span 0.36 eV (72% of r²SCAN+rVV10's value), and agree on the sign."}, "rates": {"about": "log₁₀ of the passages a second of an atom at the upper landing, by Arrhenius's law with an assumed, and not calculated, attempt frequency of 10¹³ per second. It leaves out getting away on the far side, and the atom's leaving by easier ways.", "at_100_C": {"r²SCAN+rVV10": -48.0, "HSE06+rVV10": -44.0, "rev-vdW-DF2": -44.5, "RPBE": -40.2, "spread_in_decades": 7.8}, "at_400_C": {"r²SCAN+rVV10": -20.8, "HSE06+rVV10": -18.6, "rev-vdW-DF2": -18.9, "RPBE": -16.5, "spread_in_decades": 4.3}}, "landing_from_above": {"height_A": 3.02, "nearest_neighbours_A": {"S": [2.58, 2.58, 2.58]}, "guest_hirshfeld_moment_muB": 0.0, "guest_bader_charge_e": 1.52, "largest_move_of_a_sheet_atom_A": 0.12, "cell_moment_muB": {"r²SCAN+rVV10": 0.97, "HSE06+rVV10": 1.0, "rev-vdW-DF2": 0.0, "RPBE": 0.69}, "about_the_moments": "On the finer k-mesh r²SCAN+rVV10 gives the cell 0.0 μB, so these moments, and the splitting of any levels, come partly from the coarser one.", "work_function_of_the_upper_face_eV": 4.24}, "top_of_the_path": {"height_A": -0.06, "nearest_neighbours_A": {"S": [2.66, 2.69, 2.71, 2.71, 2.98], "Ti": [2.69, 2.76, 3.31, 3.36]}, "guest_hirshfeld_moment_muB": 0.0, "guest_bader_charge_e": 1.41, "sheet_bonds_opened": ["S–Ti from 2.42 to 4.86 Å", "S–Ti from 2.42 to 4.87 Å", "S–Ti from 2.42 to 3.76 Å", "S–Ti from 2.42 to 3.50 Å"], "largest_move_of_a_sheet_atom_A": 1.53, "cell_moment_muB": {"r²SCAN+rVV10": 0.01, "HSE06+rVV10": 0.0, "rev-vdW-DF2": 1.68, "RPBE": 1.95}, "work_function_of_the_upper_face_eV": 5.71, "energy_of_bending_the_sheet_alone_eV": 4.84}, "path": {"about": "From above to below, in r²SCAN+rVV10, without the finer mesh. Energies count from the landing from above, and the images' include the smearing's entropy.", "steps": [{"minimum_eV": 0.0, "height_A": 3.02, "nearest_neighbours_A": {"S": [2.58, 2.58, 2.58]}}, {"hop": "climbed", "top_eV": 4.49, "images_height_A": [3.02, 3.18, 3.14, 1.89, -0.06, -1.95, -3.11, -3.19, -3.02], "images_eV": [0.0, 0.15, 1.69, 3.69, 4.51, 3.67, 1.87, 0.16, 0.0], "images_cell_moment_muB": [1.0, 1.0, 1.9, 1.9, 2.0, 1.1, 2.0, 0.9, 1.0]}, {"minimum_eV": 0.0, "height_A": -3.02, "nearest_neighbours_A": {"S": [2.58, 2.58, 2.58]}}], "higher_paths_tops_eV": [5.56]}, "structures": {"about": "Cartesian positions in Å, from r²SCAN+rVV10, of the guest and of 24 of the sheet's atoms about its way.", "cell": [[13.645, 0.0, 0.0], [-6.822, 11.817, 0.0], [0.0, 0.0, 17.0]], "empty": ["Ti -0.84 1.50 0.00", "S 0.86 0.50 1.41", "S -0.86 -0.50 -1.41", "S -0.86 3.44 1.41", "S -2.55 2.47 -1.41", "Ti 0.84 -1.50 0.00", "S 2.55 -2.47 1.41", "S 0.86 -3.44 -1.41", "Ti 2.54 1.45 0.00", "S 4.26 0.49 1.41", "S 2.56 -0.49 -1.41", "Ti 0.87 4.46 0.00", "S 2.56 3.45 1.41", "S 0.85 2.45 -1.41", "Ti 4.28 -1.45 0.00", "S 4.27 2.47 -1.41", "S -4.27 -2.47 1.41", "Ti -4.28 1.45 0.00", "S -2.56 0.49 1.41", "S -4.26 -0.49 -1.41", "Ti -0.87 -4.46 0.00", "Ti -2.54 -1.45 0.00", "S -0.85 -2.45 1.41", "S -2.56 -3.45 -1.41"], "landing_from_above": ["Ca -0.85 -0.49 3.02", "Ti -0.85 1.54 -0.08", "S 0.90 0.52 1.42", "S -0.85 -0.49 -1.39", "S -0.85 3.44 1.41", "S -2.57 2.47 -1.41", "Ti 0.90 -1.51 -0.07", "S 2.55 -2.46 1.41", "S 0.85 -3.47 -1.41", "Ti 2.64 1.52 -0.02", "S 4.26 0.49 1.43", "S 2.57 -0.48 -1.41", "Ti 0.86 4.45 0.00", "S 2.56 3.45 1.42", "S 0.87 2.46 -1.41", "Ti 4.28 -1.48 0.00", "S 4.29 2.47 -1.42", "S -4.26 -2.46 1.41", "Ti -4.35 1.53 -0.02", "S -2.60 0.52 1.41", "S -4.27 -0.48 -1.41", "Ti -0.85 -4.52 -0.02", "Ti -2.62 -1.51 -0.08", "S -0.85 -2.51 1.42", "S -2.55 -3.46 -1.41"], "top_of_the_path": ["Ca 0.07 0.11 -0.09", "Ti -1.51 1.89 -1.32", "S 1.29 0.29 2.30", "S -1.34 -0.26 -2.38", "S -1.00 3.14 0.74", "S -3.23 2.93 -2.18", "Ti 1.45 -1.86 1.28", "S 3.14 -2.91 2.20", "S 1.02 -3.13 -0.78", "Ti 2.98 1.28 0.97", "S 4.75 0.38 1.99", "S 2.61 -0.57 -0.50", "Ti 0.78 4.25 -0.37", "S 2.35 3.53 1.45", "S 0.74 2.42 -1.83", "Ti 4.58 -1.65 0.43", "S 4.08 2.25 -0.98", "S -4.06 -2.29 1.01", "Ti -4.56 1.63 -0.39", "S -2.53 0.57 0.51", "S -4.72 -0.42 -1.92", "Ti -0.80 -4.25 0.30", "Ti -2.87 -1.27 -0.94", "S -0.82 -2.35 1.68", "S -2.36 -3.53 -1.48"]}, "run_times": ["relaxation with r²SCAN+rVV10 in our DFT code (3 atoms): 6 s on 8 vCPUs (AMD EPYC).", "starting structures, relaxed by the learned potential PET-MAD-S 1.6 (48 atoms): 31 s on 4 vCPUs (AMD EPYC).", "r²SCAN+rVV10 relaxations in our DFT code, with searches for lower electronic states, 9 runs (48 to 49 atoms): 81 to 1,262 s each on 16 vCPUs (AMD EPYC, Intel Xeon).", "a search for resting places and paths, by the learned potential PET-MAD-S 1.6 (49 atoms): 703 s on 8 vCPUs (AMD EPYC).", "r²SCAN+rVV10 climbing elastic band in our DFT code, with a search for lower electronic states at its top, 4 runs (49 atoms): 668 to 2,492 s each on 16 vCPUs (AMD EPYC).", "single points in our DFT code, with searches for lower electronic states, by r²SCAN+rVV10, rev-vdW-DF2, RPBE, 5 runs (1 to 49 atoms): 66 to 1,808 s each on 16 vCPUs (AMD EPYC, AMD EPYC 9755, Intel Xeon).", "HSE06+rVV10 single point in our DFT code, started from r²SCAN+rVV10's, with searches for lower electronic states, 3 runs (1 to 49 atoms): 13 to 61 s each on one H100.", "single points in our DFT code, with searches for lower electronic states, by r²SCAN+rVV10 (48 atoms): 80 s on 16 vCPUs (AMD EPYC).", "HSE06+rVV10 single point in our DFT code, started from r²SCAN+rVV10's, with searches for lower electronic states (48 atoms): 27 s on one H200.", "r²SCAN+rVV10 relaxation of the solid metal in our DFT code (1 atoms): 30 s on 8 vCPUs (Intel Xeon)."]}